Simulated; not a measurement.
{"formula": "Ni3Al", "space_group": "Pm-3m", "property": "sound speeds, the Debye temperature, and rough estimates of the thermal conductivity", "method": {"name": "Christoffel's equation for sound, starting from the crystal as relaxed in r²SCAN+rVV10", "program": "dft", "run_in": "r²SCAN+rVV10", "by_quantity": ["Debye temperature, longitudinal speed of sound, transverse speed of sound: r²SCAN+rVV10, from the elastic constants"], "in_general": "The elastic constants, from strained cells in the ground state's own method, give the speeds and the Debye temperature. Cahill's model gives the conductivity of a glass, and Slack's formula a rough one for the crystal, with no scattering calculated and the anharmonicity guessed from Poisson's ratio. In our test on 51 measured crystals, with r²SCAN's elastic constants, Slack's was typically off by a factor of 2.6, either way. The ground state's own program gives the stresses. Our own scripts fit the elastic constants to them, and apply the published formulas."}, "structure": {"cell": {"a": 3.516}, "sites": [["Ni", "3c", 0, 0.5, 0.5], ["Al", "1a", 0, 0, 0]], "relaxed_in": "r²SCAN+rVV10", "starting_structure": "a calculated one from the Materials Project"}, "values": {"longitudinal_sound_speed_of_a_polycrystal_in_km/s": 6.7, "shear_sound_speed_of_a_polycrystal_in_km/s": 3.67, "Debye_mean_of_the_sound_speeds_in_km/s": 4.02, "highest_sound_speed_in_any_direction_in_km/s": 7.36, "lowest_sound_speed_in_any_direction_in_km/s": 2.69, "acoustic_impedance_of_a_polycrystal_in_MRayl": 51.9, "Debye_temperature_from_the_elastic_constants_in_K": 540, "least_lattice_thermal_conductivity_at_300_K_by_Cahill's_model_in_W/(m_K)": 1.29, "lattice_thermal_conductivity_at_300_K_by_Slack's_formula_in_W/(m_K)": null}, "notes_on_the_results": {"notes": ["Sound, from the elastic constants by the DFT code's r²SCAN+rVV10: in a polycrystal 6.70 km/s lengthwise and 3.67 in shear, from a bulk modulus of 208 GPa, a shear modulus of 105 GPa and a density of 7.76 g/cm³. Its acoustic impedance is 51.9 MRayl.", "The three waves' speeds in km/s are 6.04, 4.52 and 4.52 along a. Over all directions they range from 2.69 to 7.36.", "Debye temperature: 540 K, from a mean speed of 4.02 km/s, which is over the single crystal's directions and weights the slowest waves most.", "Cahill's model gives 1.29 W/(m K) at 300 K for the conductivity that its lattice would have as a glass, which is roughly the least that it could have.", "In r²SCAN+rVV10 it is a metal, whose electrons carry and scatter heat, so Slack's estimate is left out."]}, "run_times": {"this_calculation": ["r²SCAN+rVV10 relaxation in a fixed cell for the elastic constants, 3 runs (4 atoms, 21×21×21 k-mesh, spin-polarised, 1 step): 15 to 54 s each on 16 vCPUs (AMD EPYC), summing to 2.0 min."]}}